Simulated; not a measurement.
{"formula": "CoGa2O4", "space_group": "Imma", "property": "refractive index and optical absorption", "method": {"name": "r²SCAN+U by independent particles, moved to HSE06's gap, without excitons, local fields, phonons or spin–orbit coupling", "program": "dft", "known_error": "We have no test on magnets, and in our tests on 54 other crystals with direct gaps over 1.2 eV, it missed the refractive index measured below the gap by 3% on average."}, "notes": ["In a magnet one shift for all transitions is crude, and those within an ion's own shell, which colour many such crystals, are missing.", "The onsets share the error of HSE06's gap. In our tests on 44 magnetic insulators of 3d metals, HSE06 missed the measured gap, mostly an edge of absorption, by 0.7 eV on average, and was usually too wide.", "The remaining notes are on the crystal's structure and ground state.", "In our tests on oxides, the gap in r²SCAN with a U missed measured ones by 0.5 eV on average, and was about as often too wide as too narrow.", "r²SCAN+U can choose the wrong magnetic order, or give one to a crystal that really has none."], "structure": {"cell": {"a": 5.794, "b": 5.936, "c": 8.355}, "sites": [["Co", "4c", 0.25, 0.25, 0.25], ["Ga", "4a", 0, 0, 0], ["Ga", "4e", 0, 0.25, 0.6345], ["O", "8h", 0, 0.0043, 0.235], ["O", "8i", 0.2349, 0.25, 0.9978]], "relaxed_in": "r²SCAN+U (U = 2.3 eV on Co)", "starting_structure": "a calculated one from the Alexandria database"}, "values": {"refractive_index_at_long_wavelengths": 1.95, "electronic_permittivity": 3.8, "refractive_index_at_589_nm": 1.99, "refractive_index_at_589_nm_by_polarisation": {"along a": 1.98, "along b": 2.0, "along c": 1.98}, "birefringence_at_long_wavelengths": 0.02, "birefringence_at_589_nm": 0.024, "abbe_number": null, "onset_of_direct_absorption_at_1_per_μm_eV": 3.91, "onset_above_band_gap_eV": 1.29, "onset_of_direct_absorption_at_10_per_μm_eV": 4.67, "direct_absorption_at_589_nm_per_μm": 0, "efficiency_of_an_ideal_solar_cell_0.5_μm_thick_by_direct_absorption_percent": 1.0}, "measured": ["Measured on CoGa2O4 (spinel, Fd-3m): refractive index 1.98 (single crystal, at 800 nm, ellipsometry).", "Measured on CoGa2O4 (spinel, Fd-3m): refractive index 1.999 (single crystal, at 600 nm, ellipsometry).", "Measured on CoGa2O4 (spinel, Fd-3m): refractive index 2.212 (single crystal, at 300 nm, ellipsometry)."], "ground_state": {"method": "r²SCAN+U", "program": "dft", "energy_above_hull_meV_per_atom": 22, "magnetic_order": "antiferromagnetic"}, "notes_on_the_results": {"notes": ["Every transition is moved up by 0.92 eV, which makes the least direct gap 2.62 eV, as in HSE06. That is also its band gap.", "The transition across r²SCAN+U's least direct gap is forbidden or nearly so: its Kane energy 2|p|²/m is under 0.01 eV. The first transition at that point whose mean Kane energy is 1 eV or more lies 1.67 eV higher.", "Direct absorption that is under 1 per μm, but can still matter in a thick piece, begins at the least direct gap of 2.62 eV.", "Some polarisation reaches 1 per μm at 3.82 eV, and at 3.96 eV all of them do, a spread of 0.14 eV. By axis, it is first reached at 3.96 eV along a, 3.82 eV along b and 3.95 eV along c.", "Up to 10 eV, the mean ε₂, smoothed, has peaks of 2.2 at 6.7 eV and 3.6 at 8.4 eV.", "The mean index rises by 0.0310 from 656 to 486 nm, for an Abbe number of 31.9, which doesn't count, since the crystal absorbs at or near those wavelengths.", "Sunlight (AM1.5G) offers 4.8 mA/cm² above the band gap of 2.62 eV, of which a film 500 nm thick on a mirror, with no reflection at its front, absorbs 0.5. With only the radiative loss of a perfect absorber with that gap, a film's efficiency would be 1.0%.", "The remaining notes are on the crystal's structure and ground state.", "The crystal lies 22 meV per atom above another structure of this formula, one from the Materials Project in space group Fd-3m."]}, "run_times": {"this_property": ["HSE06 single point with band energies (28 atoms, 24 k-points, bands at 4 k-points, spin-polarised): 82 s on 16 vCPUs (AMD EPYC).", "r²SCAN+U single point with independent-particle optics, 2 runs (28 atoms, 150 k-points, spin-polarised): 69 s (1 k-point for the optics, 57 empty bands) and 18 min (90 empty bands) on 16 vCPUs (AMD EPYC).", "Together these used 5.3 vCPU-hours."]}}